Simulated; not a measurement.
{"formula": "LaNiRuB2", "space_group": "I-4m2", "property": "surface energy and work function", "of": {"face": "(1 0 1)", "terminations": ["B, with Ru at 0.30 Å beneath it as cut", "B, with Ni at 0.30 Å beneath it as cut"]}, "method": {"name": "r²SCAN on a slab", "program": "dft", "known_error": "In our r²SCAN tests, work functions were 0.2 eV too low on average and up to 0.7 (37 faces of 16 crystals), and five elements' mean surface energies within 21% of measurement; compounds' are untested."}, "notes": ["The slab has no spin, so any moment that Ni would take up at the face is left out.", "The surface stress is rough: in our test on one face of a metal, it went from 0.8 to 1.9 N/m with the mesh and the thickness.", "The cut breaks 19.4 La–B (3.13 Å), 9.7 Ni–Ru (2.63 Å), 4.8 La–La (3.72 Å), 4.8 La–Ni (3.21 Å), 4.8 La–Ru (3.21 Å), 4.8 Ni–B (2.07 Å) and 4.8 Ru–B (2.07 Å) bonds per nm², for the two new faces together.", "The slab's two sides differ, so its energy and stress are their means, and any pair of numbers is in the order of the terminations.", "The slab is bare and stoichiometric. A learned potential (PET-OMat) chose its cut and starting positions, from which r²SCAN relaxed it, with its middle held. A reconstruction may have been missed, and no other thickness was tried."], "caution": "Some of these results are doubtful; see the notes after them.", "structure": {"cell": {"a": 3.715, "c": 10.476}, "sites": [["La", "2a", 0, 0, 0], ["Ni", "2c", 0, 0.5, 0.25], ["Ru", "2d", 0, 0.5, 0.75], ["B", "4e", 0, 0, 0.3369]], "relaxed_in": "r²SCAN", "starting_structure": "a calculated one, made by putting other elements into a structure from the Materials Project or the Crystallography Open Database and relaxing it with the learned potential PET-OMat", "slab": {"atoms": 20, "thickness_A": 14.0, "surface_cell": {"a": 3.72, "b": 5.86, "gamma": 108.5}}}, "values": {"mean_surface_energy_J_per_m2": 2.05, "work_function_eV": [4.63, 4.43], "mean_tensile_surface_stress_averaged_over_directions_N_per_m": 0.8, "outer_atoms_move_out_from_slab_middle_A": [{"B": -0.1}, {"B": -0.17}]}, "ground_state": {"method": "r²SCAN", "program": "dft", "energy_above_hull_meV_per_atom": 11, "magnetic_order": "none"}, "notes_on_the_results": {"notes": ["Those differ slightly, which adds to the error of any difference between the runs, and can by itself fail a check.", "Another cut of this face gives 2.13 J/m², as the mean of its two sides."]}, "run_times": {"this_property": ["The learned potential PET-OMat, first guess at the structure, which DFT may not use (5 atoms): 8 s on 4 vCPUs (AMD EPYC).", "The learned potential PET-OMat, screening and relaxations of candidate slabs, 3 runs (at most 112 atoms): from 36 s (1 face) to 3.1 min (12 faces) on 16 vCPUs, summing to 4.9 min.", "r²SCAN relaxation in a fixed cell, 5 runs (cell with vacuum): from 41 s (20 atoms, 100 k-points, 8 steps) to 5.0 min (40 atoms, 35 k-points, 10 steps) on 16 vCPUs (Intel Xeon), summing to 8.7 min.", "r²SCAN single point, 6 runs: from 26 s (15 atoms, 225 k-points, cell with vacuum) to 1.9 min (40 atoms, 80 k-points, cell with vacuum) on 16 vCPUs (Intel Xeon), summing to 6.6 min.", "r²SCAN single point, 3 runs (5 atoms): from 58 s (2,925 k-points) to 97 s (2,730 k-points) on 4 vCPUs (Intel Xeon), summing to 4.0 min.", "r²SCAN single point (30 atoms, 121 k-points, cell with vacuum): 2.5 min on 16 vCPUs (Intel Xeon).", "Together these used 6.3 vCPU-hours.", "These runs were for 5 cuts of its faces together."]}}